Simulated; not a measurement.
{"formula": "Cs3FeBr5", "space_group": "I4/mcm", "property": "effective masses", "method": {"name": "r²SCAN+U+rVV10 without spin–orbit coupling or phonons, as the bare bands' conductivity masses, averaged over each edge's carriers at 300 K", "program": "The DFT code and BoltzTraP2 26.3.1"}, "notes": ["A carrier's mass is the harmonic mean over directions.", "The distance to the next band is the least at one k-point, among the states within 0.1 eV of the edge.", "A density-of-states mass is that of one band with both spins which would hold as many carriers.", "The moments are held in their order, which a real crystal may have lost at 300 K. Another order, even of nearly the same energy, can halve or double a heavy mass.", "Values are capped at 50 mₑ. A heavier mass is only rough, and the interpolation's noise can make it far too light.", "These masses can depend strongly on the U, and with the same U two codes differed by a quarter in one of our tests. Real carriers in such a crystal may hop as small polarons, which are left out.", "Coordinates of k are in the reciprocal axes of the conventional cell.", "The remaining notes are on the crystal's structure and ground state.", "In our tests on five chlorides and bromides, the gap in r²SCAN with a U was up to 1.5 eV too narrow.", "r²SCAN+U+rVV10 can choose the wrong magnetic order, or give one to a crystal that really has none."], "caution": "Some of these results are doubtful; see the notes after them.", "structure": {"cell": {"a": 9.426, "c": 15.437}, "sites": [["Cs", "4a", 0, 0, 0.25], ["Cs", "8h", 0.157, 0.657, 0], ["Fe", "4b", 0, 0.5, 0.25], ["Br", "4c", 0, 0, 0], ["Br", "16l", 0.1467, 0.6467, 0.3457]], "relaxed_in": "r²SCAN+U+rVV10 (U = 2.5 eV on Fe)", "starting_structure": "a calculated one from the Materials Project"}, "values": {"electron_mass_mₑ": 25, "electron_masses_by_direction_mₑ": {"in the ab plane": "over 50", "along c": 9.6}, "electron_density_of_states_mass_mₑ": 8.9, "effective_density_of_conduction_states_at_300_K_per_cm3": 6.7e+20, "conduction_bottom_at": "Γ", "distance_to_the_next_conduction_band_of_its_spin_eV": 0.0, "distance_to_the_conduction_bottom_of_the_other_spin_eV": 1.17, "hole_mass_mₑ": 11, "hole_masses_by_direction_mₑ": {"in the ab plane": 11, "along c": 11}, "hole_density_of_states_mass_mₑ": 5.3, "effective_density_of_valence_states_at_300_K_per_cm3": 3.1e+20, "valence_top_at": "zone-boundary point k = (0.5, 0.5, 0)", "distance_to_the_next_valence_band_of_its_spin_eV": 0.0, "distance_to_the_valence_top_of_the_other_spin_eV": 0.46}, "ground_state": {"method": "r²SCAN+U+rVV10", "program": "dft", "energy_above_hull_meV_per_atom": 10, "magnetic_order": "ferromagnetic", "kind_of_order_is_decided_in_this_method": false}, "notes_on_the_results": {"notes": ["Electrons, whose edge lies at Γ: 110 mₑ in the ab plane and 9.63 along c, with a harmonic mean of 24.7. Their density-of-states mass, that of one band with both spins which would hold as many carriers as all their valleys do, is 8.92 mₑ. At the edge's own wavevector, the next band of its spin lies 0.09 eV higher. Among the states within 0.1 eV of the edge, that vertical distance falls to zero. The other spin's edge lies about 1.17 eV higher.", "A check of the slopes at some points suggests that the interpolation makes the electrons about 10% too heavy.", "A check of the slopes at some points suggests that the interpolation makes the holes about 10% too heavy.", "The remaining notes are on the crystal's structure and ground state.", "The magnetic order is undecided, since the lowest states are too close to rank with confidence.", "The gap depends on the order: in r²SCAN+U+rVV10 and on the same k-points, another state, with opposed spins and no net moment, has a gap that is 0.08 eV wider."], "on_the_method": {"known_error": "We have no test on magnets or on bands as narrow as its electrons' and holes', whose masses depend strongly on the functional and the U, and whose real carriers often hop as small polarons."}}, "run_times": {"this_property": ["r²SCAN+U+rVV10 single point with band energies, 5 runs (18 atoms, 75 k-points, spin-polarised): from 18 s (bands at 12 k-points) to 2.0 min (bands at 320 k-points) on 16 vCPUs, summing to 5.0 min.", "BoltzTraP2, band interpolation and Boltzmann transport (18 atoms, 11 bands, 73 irreducible k-points): 4 s on 4 vCPUs (AMD EPYC).", "Together these used 81 vCPU-minutes."]}}